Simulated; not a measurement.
{"formula": "Ag2PbIrCl8", "space_group": "P2/m", "property": "orbital make-up of the electronic states", "method": {"name": "r²SCAN+rVV10, with Löwdin's projections of the states", "program": "our DFT code", "known_error": "In our tests on 61 crystals, our DFT code and VASP agreed within 0.05 eV on a centre and 1 point on a share nine times in ten, but another choice of orbitals often changes a share by 10 to 60% of itself, and typically moves a centre by 0.1 eV, or by 0.3 for an early metal's d and 0.7 for a metal's p."}, "notes": ["Our DFT code projects the states on free atoms' orbitals, made orthogonal by Löwdin's method, and our own script averages over energy, so counts and shares are approximate.", "A shell's centre is the mean energy of the middle 80% of its filled states, over all its element's atoms, and its marks are the means around their 10% and 90% points. Its count includes its share of the bonds, so a formally empty shell has one too.", "Energies are from the Fermi level, and states are counted down to −12 eV, or −17 for Pb 6s, Pb 6p and Cl 3p. A shell may have gaps between its marks, so its centre is a mean and needn't be a level. Weight in a distant band can pull a mark far out, and the centre too.", "Densities of states are of both spins, and are converged to about 5%, except beside narrow peaks and in dips. Those at the Fermi level are averaged over about 0.1 eV, so beside a steep edge they take in its tail.", "The rest of the states lies in shells that aren't named, such as most elements' outer s, or in no orbital, as between the atoms. Most metals' empty p shells aren't projected on, so their neighbours' counts and shares take in part of that weight.", "These states are calculated without spin–orbit coupling, which would split Ir 5d and Pb 6p.", "The remaining notes are on the crystal's structure and ground state.", "Without a U, r²SCAN+rVV10 can turn an insulating oxide or halide with moments into a metal.", "r²SCAN+rVV10 can give a metal moments that are too large, or that the real one lacks, and can choose the wrong order."], "caution": "The crystal's structure or ground state is in some doubt; see the notes after the results.", "structure": {"cell": {"a": 5.891, "b": 7.994, "c": 6.649, "beta": 112.76}, "sites": [["Ag", "2i", 0, 0.2467, 0], ["Pb", "1c", 0, 0, 0.5], ["Ir", "1f", 0, 0.5, 0.5], ["Cl", "2m", 0.2748, 0, 0.2248], ["Cl", "2n", 0.2141, 0.5, 0.2723], ["Cl", "4o", 0.2646, 0.2959, 0.7231]], "relaxed_in": "r²SCAN+rVV10", "starting_structure": "a calculated one from the Alexandria database"}, "values": {"filled_shells": {"Ag 4d": {"electrons_per_atom": 9.8, "centre_eV": -2.31, "lower_mark_eV": -3.8, "upper_mark_eV": -0.8}, "Pb 6s": {"electrons_per_atom": 2.0, "centre_eV": -6.81, "lower_mark_eV": -8.3, "upper_mark_eV": -1.3}, "Pb 6p": {"electrons_per_atom": 1.2, "centre_eV": null, "lower_mark_eV": null, "upper_mark_eV": -1.9}, "Ir 5d": {"electrons_per_atom": 7.3, "centre_eV": -2.88, "lower_mark_eV": -5.4, "upper_mark_eV": -0.3}, "Cl 3p": {"electrons_per_atom": 5.4, "centre_eV": -3.09, "lower_mark_eV": -5.3, "upper_mark_eV": -0.8}}, "states_at_the_fermi_level_per_eV_per_atom": 0.52, "mean_states_per_eV_per_atom_in_ranges_from_the_fermi_level": {"−1.5 to 0 eV": 0.83, "−0.3 to 0 eV": 0.81, "0 to 0.3 eV": 0.28, "0 to 1.5 eV": 0.057}, "shares_at_the_fermi_level_percent": {"Cl 3p": 50, "Ir 5d": 26, "Ag 4d": 21, "Pb 6s": 2, "the rest": 1}, "states_at_the_fermi_level_per_eV_per_atom_of_its_element": {"Ag 4d": 0.64, "Pb 6s": 0.12, "Pb 6p": 0.01, "Ir 5d": 1.62, "Cl 3p": 0.39}}, "ground_state": {"method": "r²SCAN+rVV10", "program": "our DFT code", "energy_above_hull_meV_per_atom": 36, "magnetic_order": "ferromagnetic", "kind_of_order_is_decided_in_this_method": false}, "notes_on_the_results": {"notes": ["Part of Pb 6p lies far down, among the s bands, which pull its lower mark down to −15.3 eV, and can pull its centre too, which comes out at −5.38 eV, so neither is given as a value.", "Within 1.5 eV of the Fermi level the density of states, per eV and atom and averaged over about 0.1 eV, is highest (1.20) at −1.05 eV. It stays above half of that from −1.28 to −0.03 eV. Within 1.5 eV of the Fermi level it is lowest (0.000) at +1.15 eV.", "The remaining notes are on the crystal's structure and ground state.", "The magnetic order is undecided, since the lowest states are too close to rank with confidence.", "The ground state's Fermi level lies about 0.3 eV below a gap of about 1.7 eV, with 1 hole between them for every 12 atoms.", "Spin–orbit coupling takes the ground state's largest spin moment from 0.21 to 0.08 μB."]}, "run_times": {"this_property": ["Our DFT code, r²SCAN+rVV10 single point with density of states (12 atoms, 210 k-points, 1,188-point k-mesh for the density of states, spin-polarised): 3.3 min on 16 vCPUs (Intel Xeon)."]}}